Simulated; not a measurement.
{"material": "amorphous ScYO₃ on GaN", "family": "amorphous insulators on GaN and silicon carbide", "design": {"channel": "GaN", "host": "Y", "guest": "Sc", "share": 0.5, "nitrogen": 0}, "what": "one periodic stack of amorphous ScYO₃ and GaN(0001), with two interfaces", "formula": "Ga120Sc21Y21H18N120O72", "method": "Quenched from the melt with the learned potential PET-MAD, and partly relaxed in r²SCAN with the channel's inner planes held. The barriers use this stack's line-up, HSE06 edges for the channel, and dielectric-dependent PBE0 edges for the vibrating glass. The channel is two mirrored halves, whose backs are capped with hydrogen and face each other across a gap.", "check_against_measurements": {"summary": "Barriers for holes were compared with 18 photoemission values from three groups, mostly of simple oxides on GaN. A change of insulator within one group's values was 0.63 eV off, against 1.03 eV for predicting no change, but among the metal oxides alone it was hardly better than predicting no change. Barriers for electrons failed the same check (1.6 eV off, no better than no change), and oxynitrides, the interface's own dipole and the other properties are unchecked.", "properties": {"barrier for holes": {"bar": "missed, with an error in a change of 0.63 eV, where 0.5 was allowed and predicting no change gives 1.03", "least_change_taken_as_resolved": "0.65 eV"}}, "failed": {"barrier for electrons": "an error in a change of 1.63 eV, against a bar of 0.50 and 1.60 for predicting no change"}}, "known_limit": "Against 12 measured cases on GaN and SiC, ten of this method's conduction edges were within about 0.8 eV, as often high as low. MgO's was about 3 eV too low, and that of an oxide of Al and Ti 1.5 eV too high. So a change in the barrier for electrons between insulators was no better than predicting none.", "caveats": ["By our own rule, a cell is partly crystallised if its cations' strongest Bragg peak is over half a perfect crystal's. Glassy ones have 0.15 to 0.4 of it, and some lie between.", "The hybrid's gaps of these glasses can miss those of real films by about 2 eV either way. Silica's is 9.9 eV against a measured 8.9 (Afanas'ev and Stesmans, 2000), and MgO's barriers on GaN are 2.3 eV for holes and 0.1 for electrons, against a measured 1.2 and 2.8 (Supardan and colleagues, 2019)."], "quench_ps": 13.8, "partly_crystallised": false, "strongest_bragg_peak_of_the_cations": 0.321, "barriers_ev": {"electrons": 1.519, "holes": 1.209}, "r2scan_gap_at_one_k_point_ev": 2.39, "largest_force_left_ev_angstrom": 0.111, "structure_from_learned_potential": {"lattice_angstrom": [[9.567, 5.524, 0.0], [-9.567, 5.524, 0.0], [0.0, 0.0, 45.041]], "sites_fractional": [["Ga", 0.002, 0.5029, 0.623], ["Ga", 0.1726, 0.8352, 0.624], ["Ga", 0.0031, 0.0043, 0.6223], ["Ga", 0.1634, 0.3354, 0.6225], ["Ga", 0.3372, 0.6688, 0.6228], ["Ga", 0.3328, 0.1691, 0.6212], ["Ga", 0.497, 0.4991, 0.6229], ["Ga", 0.6726, 0.8372, 0.6236], ["Ga", 0.5036, 0.0058, 0.6233], ["Ga", 0.6694, 0.3359, 0.623], ["Ga", 0.834, 0.6662, 0.6229], ["Ga", 0.8355, 0.169, 0.6224], ["N", 0.17, 0.6692, 0.6087], ["N", 0.3359, 0.0019, 0.6089], ["N", 0.1665, 0.1691, 0.6076], ["N", 0.3334, 0.5019, 0.6083], ["N", 0.5049, 0.8383, 0.6096], ["N", 0.5029, 0.3356, 0.6087], ["N", 0.6669, 0.667, 0.6095], ["N", 0.8356, 0.002, 0.6083], ["N", 0.6685, 0.1691, 0.6085], ["N", 0.8351, 0.5022, 0.6084], ["N", 0.0031, 0.8342, 0.6098], ["N", 0.9983, 0.3363, 0.6083], ["Ga", 0.1671, 0.667, 0.5655], ["Ga", 0.3336, 0.9998, 0.5654], ["Ga", 0.1663, 0.1669, 0.5649], ["Ga", 0.3332, 0.5002, 0.5652], ["Ga", 0.5009, 0.8342, 0.5658], ["Ga", 0.5009, 0.3339, 0.5653], ["Ga", 0.6667, 0.6667, 0.5657], ["Ga", 0.8335, 0.0001, 0.5652], ["Ga", 0.6669, 0.1669, 0.5653], ["Ga", 0.8337, 0.5002, 0.5653], ["Ga", 0.0007, 0.8333, 0.5658], ["Ga", 0.9997, 0.3338, 0.5652], ["N", 0.0, 0.5, 0.5511], ["N", 0.1667, 0.8333, 0.5511], ["N", 0.0, 0.0, 0.5511], ["N", 0.1667, 0.3333, 0.5511], ["N", 0.3333, 0.6667, 0.5511], ["N", 0.3333, 0.1667, 0.5511], ["N", 0.5, 0.5, 0.5511], ["N", 0.6667, 0.8333, 0.5511], ["N", 0.5, 0.0, 0.5511], ["N", 0.6667, 0.3333, 0.5511], ["N", 0.8333, 0.6667, 0.5511], ["N", 0.8333, 0.1667, 0.5511], ["Ga", 0.0, 0.5, 0.5076], ["Ga", 0.1667, 0.8333, 0.5076], ["Ga", 0.0, 0.0, 0.5076], ["Ga", 0.1667, 0.3333, 0.5076], ["Ga", 0.3333, 0.6667, 0.5076], ["Ga", 0.3333, 0.1667, 0.5076], ["Ga", 0.5, 0.5, 0.5076], ["Ga", 0.6667, 0.8333, 0.5076], ["Ga", 0.5, 0.0, 0.5076], ["Ga", 0.6667, 0.3333, 0.5076], ["Ga", 0.8333, 0.6667, 0.5076], ["Ga", 0.8333, 0.1667, 0.5076], ["N", 0.1667, 0.6667, 0.4934], ["N", 0.3333, 1.0, 0.4934], ["N", 0.1667, 0.1667, 0.4934], ["N", 0.3333, 0.5, 0.4934], ["N", 0.5, 0.8333, 0.4934], ["N", 0.5, 0.3333, 0.4934], ["N", 0.6667, 0.6667, 0.4934], ["N", 0.8333, 1.0, 0.4934], ["N", 0.6667, 0.1667, 0.4934], ["N", 0.8333, 0.5, 0.4934], ["N", 0.0, 0.8333, 0.4934], ["N", 1.0, 0.3333, 0.4934], ["Ga", 0.1667, 0.6667, 0.4499], ["Ga", 0.3333, 1.0, 0.4499], ["Ga", 0.1667, 0.1667, 0.4499], ["Ga", 0.3333, 0.5, 0.4499], ["Ga", 0.5, 0.8333, 0.4499], ["Ga", 0.5, 0.3333, 0.4499], ["Ga", 0.6667, 0.6667, 0.4499], ["Ga", 0.8333, 1.0, 0.4499], ["Ga", 0.6667, 0.1667, 0.4499], ["Ga", 0.8333, 0.5, 0.4499], ["Ga", 0.0, 0.8333, 0.4499], ["Ga", 1.0, 0.3333, 0.4499], ["N", 0.0, 0.5, 0.4357], ["N", 0.1667, 0.8333, 0.4357], ["N", 0.0, 0.0, 0.4357], ["N", 0.1667, 0.3333, 0.4357], ["N", 0.3333, 0.6667, 0.4357], ["N", 0.3333, 0.1667, 0.4357], ["N", 0.5, 0.5, 0.4357], ["N", 0.6667, 0.8333, 0.4357], ["N", 0.5, 0.0, 0.4357], ["N", 0.6667, 0.3333, 0.4357], ["N", 0.8333, 0.6667, 0.4357], ["N", 0.8333, 0.1667, 0.4357], ["Ga", 0.0, 0.5, 0.3923], ["Ga", 0.1667, 0.8333, 0.3923], ["Ga", 0.0, 0.0, 0.3923], ["Ga", 0.1667, 0.3333, 0.3923], ["Ga", 0.3333, 0.6667, 0.3923], ["Ga", 0.3333, 0.1667, 0.3923], ["Ga", 0.5, 0.5, 0.3923], ["Ga", 0.6667, 0.8333, 0.3923], ["Ga", 0.5, 0.0, 0.3923], ["Ga", 0.6667, 0.3333, 0.3923], ["Ga", 0.8333, 0.6667, 0.3923], ["Ga", 0.8333, 0.1667, 0.3923], ["N", 0.1667, 0.6667, 0.3781], ["N", 0.3333, 1.0, 0.3781], ["N", 0.1667, 0.1667, 0.3781], ["N", 0.3333, 0.5, 0.3781], ["N", 0.5, 0.8333, 0.3781], ["N", 0.5, 0.3333, 0.3781], ["N", 0.6667, 0.6667, 0.3781], ["N", 0.8333, 1.0, 0.3781], ["N", 0.6667, 0.1667, 0.3781], ["N", 0.8333, 0.5, 0.3781], ["N", 0.0, 0.8333, 0.3781], ["N", 1.0, 0.3333, 0.3781], ["H", 0.3333, 1.0, 0.3554], ["H", 0.1667, 0.1667, 0.3554], ["H", 0.3333, 0.5, 0.3554], ["H", 0.5, 0.8333, 0.3554], ["H", 0.6667, 0.6667, 0.3554], ["H", 0.6667, 0.1667, 0.3554], ["H", 0.8333, 0.5, 0.3554], ["H", 0.0, 0.8333, 0.3554], ["H", 1.0, 0.3333, 0.3554], ["Ga", 0.0012, 0.4947, 0.0014], ["Ga", 0.1625, 0.8261, 0.0016], ["Ga", 1.0, 0.9988, 0.9994], ["Ga", 0.1682, 0.3318, 0.9981], ["Ga", 0.3352, 0.6667, 0.9993], ["Ga", 0.337, 0.1684, 0.999], ["Ga", 0.496, 0.4959, 0.9992], ["Ga", 0.67, 0.8319, 0.9966], ["Ga", 0.5006, 0.9989, 0.0085], ["Ga", 0.6732, 0.3351, 0.9983], ["Ga", 0.8328, 0.6669, 0.0017], ["Ga", 0.8339, 0.162, 0.9989], ["N", 0.1682, 0.6627, 0.015], ["N", 0.3323, 0.9984, 0.0142], ["N", 0.1692, 0.166, 0.0134], ["N", 0.3321, 0.4992, 0.0141], ["N", 0.504, 0.8327, 0.0138], ["N", 0.5047, 0.332, 0.0135], ["N", 0.6621, 0.6651, 0.0137], ["N", 0.832, 0.9961, 0.0137], ["N", 0.6689, 0.1663, 0.0143], ["N", 0.8353, 0.4986, 0.0147], ["N", 0.9998, 0.8343, 0.0154], ["N", 0.9997, 0.3266, 0.0141], ["Ga", 0.167, 0.6657, 0.0579], ["Ga", 0.3313, 0.0002, 0.0584], ["Ga", 0.1666, 0.1669, 0.0569], ["Ga", 0.3329, 0.4994, 0.0572], ["Ga", 0.5009, 0.8307, 0.0581], ["Ga", 0.501, 0.3336, 0.057], ["Ga", 0.6655, 0.6666, 0.0571], ["Ga", 0.8329, 0.999, 0.057], ["Ga", 0.6696, 0.1692, 0.0583], ["Ga", 0.8337, 0.4999, 0.0577], ["Ga", 0.9995, 0.8339, 0.058], ["Ga", 0.0007, 0.3322, 0.0573], ["N", 0.0, 0.5, 0.0719], ["N", 0.1667, 0.8333, 0.0719], ["N", 0.0, 0.0, 0.0719], ["N", 0.1667, 0.3333, 0.0719], ["N", 0.3333, 0.6667, 0.0719], ["N", 0.3333, 0.1667, 0.0719], ["N", 0.5, 0.5, 0.0719], ["N", 0.6667, 0.8333, 0.0719], ["N", 0.5, 0.0, 0.0719], ["N", 0.6667, 0.3333, 0.0719], ["N", 0.8333, 0.6667, 0.0719], ["N", 0.8333, 0.1667, 0.0719], ["Ga", 0.0, 0.5, 0.1153], ["Ga", 0.1667, 0.8333, 0.1153], ["Ga", 0.0, 0.0, 0.1153], ["Ga", 0.1667, 0.3333, 0.1153], ["Ga", 0.3333, 0.6667, 0.1153], ["Ga", 0.3333, 0.1667, 0.1153], ["Ga", 0.5, 0.5, 0.1153], ["Ga", 0.6667, 0.8333, 0.1153], ["Ga", 0.5, 0.0, 0.1153], ["Ga", 0.6667, 0.3333, 0.1153], ["Ga", 0.8333, 0.6667, 0.1153], ["Ga", 0.8333, 0.1667, 0.1153], ["N", 0.1667, 0.6667, 0.1295], ["N", 0.3333, 1.0, 0.1295], ["N", 0.1667, 0.1667, 0.1295], ["N", 0.3333, 0.5, 0.1295], ["N", 0.5, 0.8333, 0.1295], ["N", 0.5, 0.3333, 0.1295], ["N", 0.6667, 0.6667, 0.1295], ["N", 0.8333, 1.0, 0.1295], ["N", 0.6667, 0.1667, 0.1295], ["N", 0.8333, 0.5, 0.1295], ["N", 0.0, 0.8333, 0.1295], ["N", 1.0, 0.3333, 0.1295], ["Ga", 0.1667, 0.6667, 0.173], ["Ga", 0.3333, 1.0, 0.173], ["Ga", 0.1667, 0.1667, 0.173], ["Ga", 0.3333, 0.5, 0.173], ["Ga", 0.5, 0.8333, 0.173], ["Ga", 0.5, 0.3333, 0.173], ["Ga", 0.6667, 0.6667, 0.173], ["Ga", 0.8333, 1.0, 0.173], ["Ga", 0.6667, 0.1667, 0.173], ["Ga", 0.8333, 0.5, 0.173], ["Ga", 0.0, 0.8333, 0.173], ["Ga", 1.0, 0.3333, 0.173], ["N", 0.0, 0.5, 0.1872], ["N", 0.1667, 0.8333, 0.1872], ["N", 0.0, 0.0, 0.1872], ["N", 0.1667, 0.3333, 0.1872], ["N", 0.3333, 0.6667, 0.1872], ["N", 0.3333, 0.1667, 0.1872], ["N", 0.5, 0.5, 0.1872], ["N", 0.6667, 0.8333, 0.1872], ["N", 0.5, 0.0, 0.1872], ["N", 0.6667, 0.3333, 0.1872], ["N", 0.8333, 0.6667, 0.1872], ["N", 0.8333, 0.1667, 0.1872], ["Ga", 0.0, 0.5, 0.2306], ["Ga", 0.1667, 0.8333, 0.2306], ["Ga", 0.0, 0.0, 0.2306], ["Ga", 0.1667, 0.3333, 0.2306], ["Ga", 0.3333, 0.6667, 0.2306], ["Ga", 0.3333, 0.1667, 0.2306], ["Ga", 0.5, 0.5, 0.2306], ["Ga", 0.6667, 0.8333, 0.2306], ["Ga", 0.5, 0.0, 0.2306], ["Ga", 0.6667, 0.3333, 0.2306], ["Ga", 0.8333, 0.6667, 0.2306], ["Ga", 0.8333, 0.1667, 0.2306], ["N", 0.1667, 0.6667, 0.2449], ["N", 0.3333, 1.0, 0.2449], ["N", 0.1667, 0.1667, 0.2449], ["N", 0.3333, 0.5, 0.2449], ["N", 0.5, 0.8333, 0.2449], ["N", 0.5, 0.3333, 0.2449], ["N", 0.6667, 0.6667, 0.2449], ["N", 0.8333, 1.0, 0.2449], ["N", 0.6667, 0.1667, 0.2449], ["N", 0.8333, 0.5, 0.2449], ["N", 0.0, 0.8333, 0.2449], ["N", 1.0, 0.3333, 0.2449], ["H", 0.3333, 1.0, 0.2675], ["H", 0.1667, 0.1667, 0.2675], ["H", 0.3333, 0.5, 0.2675], ["H", 0.5, 0.8333, 0.2675], ["H", 0.6667, 0.6667, 0.2675], ["H", 0.6667, 0.1667, 0.2675], ["H", 0.8333, 0.5, 0.2675], ["H", 0.0, 0.8333, 0.2675], ["H", 1.0, 0.3333, 0.2675], ["O", 0.2268, 0.1475, 0.9033], ["Y", 0.2996, 0.899, 0.875], ["Sc", 0.3024, 0.3251, 0.6819], ["O", 0.0025, 0.4787, 0.9604], ["Y", 0.3518, 0.0486, 0.694], ["O", 0.3282, 0.8194, 0.7179], ["O", 0.1433, 0.8112, 0.962], ["O", 0.8366, 0.8184, 0.7205], ["O", 0.1966, 0.5281, 0.7224], ["O", 0.0997, 0.3349, 0.7814], ["O", 0.3412, 0.1644, 0.9577], ["O", 0.583, 0.8896, 0.7767], ["O", 0.8265, 0.2544, 0.7798], ["O", 0.8287, 0.6553, 0.6651], ["O", 0.5144, 0.1607, 0.7842], ["O", 0.5106, 0.3759, 0.9065], ["Y", 0.4959, 0.8311, 0.9239], ["O", 0.1031, 0.807, 0.9011], ["Sc", 0.3223, 0.3234, 0.9299], ["O", 0.8072, 0.7616, 0.8405], ["Y", 0.3324, 0.0773, 0.8115], ["O", 0.1532, 0.3306, 0.6625], ["O", 0.462, 0.4496, 0.8409], ["Y", 0.1547, 0.9777, 0.9345], ["Sc", 0.8415, 0.4925, 0.6895], ["Y", 0.928, 0.7002, 0.8677], ["O", 0.2649, 0.4233, 0.8976], ["Sc", 0.17, 0.7961, 0.747], ["Sc", 0.5452, 0.3518, 0.8636], ["O", 0.115, 0.8847, 0.8402], ["O", 0.6733, 0.4745, 0.7832], ["Sc", 0.404, 0.5845, 0.8697], ["O", 0.836, 0.0361, 0.8428], ["O", 0.2486, 0.5292, 0.8382], ["Y", 0.6529, 0.6038, 0.9303], ["O", 0.8372, 0.3404, 0.7152], ["Sc", 0.16, 0.1252, 0.7459], ["O", 0.6741, 0.839, 0.9549], ["Y", 0.01, 0.3424, 0.7394], ["O", 0.9931, 0.9969, 0.6634], ["Sc", 0.7377, 0.8737, 0.7534], ["O", 0.6957, 0.3177, 0.9581], ["O", 0.3517, 0.6898, 0.9589], ["Y", 0.0652, 0.1317, 0.8752], ["Sc", 0.1443, 0.7465, 0.8104], ["O", 0.0218, 0.5971, 0.8406], ["Y", 0.6341, 0.0941, 0.7596], ["O", 0.6846, 0.4985, 0.7191], ["Sc", 0.6936, 0.1882, 0.6891], ["O", 0.009, 0.5264, 0.6639], ["O", 0.1865, 0.8414, 0.6658], ["Y", 0.282, 0.3862, 0.8071], ["O", 0.7142, 0.0222, 0.718], ["O", 0.3247, 0.7047, 0.8914], ["O", 0.3314, 0.2467, 0.7205], ["O", 0.7116, 0.2535, 0.8987], ["Sc", 0.6445, 0.6011, 0.8167], ["O", 0.6814, 0.8366, 0.6652], ["O", 0.6807, 0.9748, 0.8964], ["O", 0.4766, 0.4746, 0.9589], ["Y", 0.9768, 0.6404, 0.9354], ["Sc", 0.7211, 0.8518, 0.8676], ["O", 0.5528, 0.7339, 0.8385], ["Sc", 0.0764, 0.4768, 0.8622], ["O", 0.0386, 0.1737, 0.7199], ["O", 0.5416, 0.1571, 0.7219], ["O", 0.4779, 0.4868, 0.6642], ["O", 0.6946, 0.3385, 0.6638], ["Sc", 0.8589, 0.312, 0.9317], ["O", 0.1424, 0.906, 0.7823], ["Y", 0.6459, 0.6425, 0.6913], ["O", 0.2704, 0.7295, 0.7764], ["Sc", 0.8845, 0.0518, 0.69], ["O", 0.9083, 0.9275, 0.8956], ["O", 0.8241, 0.1489, 0.958], ["O", 0.9952, 0.0033, 0.9583], ["O", 0.3236, 0.1747, 0.6617], ["Y", 0.5283, 0.2021, 0.9265], ["Sc", 0.8453, 0.0056, 0.9318], ["Y", 0.8374, 0.4327, 0.8091], ["O", 0.0103, 0.6663, 0.7173], ["O", 0.8261, 0.1545, 0.6634], ["Sc", 0.1796, 0.6481, 0.688], ["O", 0.8246, 0.662, 0.9618], ["Sc", 0.3625, 0.6533, 0.7475], ["O", 0.7705, 0.7542, 0.7826], ["Y", 0.5139, 0.3138, 0.7516], ["O", 0.1105, 0.1609, 0.8271], ["O", 0.5741, 0.695, 0.8975], ["Y", 0.963, 0.9205, 0.8101], ["Y", 0.5178, 0.8521, 0.69], ["O", 0.1832, 0.3448, 0.9573], ["O", 0.7234, 0.4855, 0.8419], ["O", 0.0144, 0.4878, 0.9041], ["Y", 0.006, 0.8375, 0.6884], ["O", 0.4145, 0.9806, 0.917], ["O", 0.3465, 0.8656, 0.8277], ["Y", 0.83, 0.6359, 0.7529], ["O", 0.3095, 0.2281, 0.7793], ["O", 0.5138, 0.0258, 0.6655], ["Sc", 0.94, 0.1882, 0.8059], ["O", 0.4313, 0.1454, 0.8554], ["Y", 0.1969, 0.5213, 0.9315], ["Sc", 0.4415, 0.7642, 0.8076], ["O", 0.8079, 0.59, 0.9045], ["O", 0.5413, 0.7157, 0.7237], ["O", 0.1652, 0.9623, 0.7239], ["O", 0.9387, 0.2019, 0.9017], ["O", 0.9159, 0.0339, 0.7754], ["O", 0.915, 0.3128, 0.8407], ["Sc", 0.784, 0.1562, 0.8729], ["O", 0.4227, 0.586, 0.7835], ["O", 0.981, 0.6153, 0.7811], ["O", 0.345, 0.6859, 0.6638]]}, "structure_after_r2scan": {"lattice_angstrom": [[9.567, 5.524, 0.0], [-9.567, 5.524, 0.0], [0.0, 0.0, 45.041]], "sites_fractional": [["Ga", 0.0001, 0.5022, 0.6233], ["Ga", 0.171, 0.8342, 0.6239], ["Ga", 0.0009, 0.0036, 0.6224], ["Ga", 0.162, 0.3343, 0.6228], ["Ga", 0.3344, 0.6672, 0.623], ["Ga", 0.3313, 0.1679, 0.6209], ["Ga", 0.495, 0.4973, 0.6227], ["Ga", 0.6699, 0.8362, 0.6235], ["Ga", 0.502, 0.0051, 0.6232], ["Ga", 0.6682, 0.3344, 0.6231], ["Ga", 0.8315, 0.6644, 0.6228], ["Ga", 0.834, 0.167, 0.6232], ["N", 0.1681, 0.6679, 0.6088], ["N", 0.3344, 0.001, 0.6088], ["N", 0.1649, 0.1684, 0.6077], ["N", 0.3317, 0.5009, 0.6083], ["N", 0.5023, 0.837, 0.6096], ["N", 0.5019, 0.3344, 0.6086], ["N", 0.6648, 0.666, 0.6095], ["N", 0.8336, 0.0009, 0.6083], ["N", 0.6679, 0.1681, 0.6087], ["N", 0.8335, 0.501, 0.6085], ["N", 0.0012, 0.8332, 0.61], ["N", 0.9965, 0.335, 0.6087], ["Ga", 0.1668, 0.6668, 0.5656], ["Ga", 0.3335, 0.9997, 0.5654], ["Ga", 0.1661, 0.1671, 0.565], ["Ga", 0.3329, 0.5001, 0.5653], ["Ga", 0.5004, 0.834, 0.5659], ["Ga", 0.5009, 0.3339, 0.5653], ["Ga", 0.6663, 0.6666, 0.5657], ["Ga", 0.8333, 0.0003, 0.5653], ["Ga", 0.667, 0.1669, 0.5655], ["Ga", 0.8335, 0.5, 0.5654], ["Ga", 0.0005, 0.8333, 0.5659], ["Ga", 0.9995, 0.3336, 0.5655], ["N", 0.0, 0.5, 0.5511], ["N", 0.1667, 0.8333, 0.5511], ["N", 0.0, 0.0, 0.5511], ["N", 0.1667, 0.3333, 0.5511], ["N", 0.3333, 0.6667, 0.5511], ["N", 0.3333, 0.1667, 0.5511], ["N", 0.5, 0.5, 0.5511], ["N", 0.6667, 0.8333, 0.5511], ["N", 0.5, 0.0, 0.5511], ["N", 0.6667, 0.3333, 0.5511], ["N", 0.8333, 0.6667, 0.5511], ["N", 0.8333, 0.1667, 0.5511], ["Ga", 0.0, 0.5, 0.5076], ["Ga", 0.1667, 0.8333, 0.5076], ["Ga", 0.0, 0.0, 0.5076], ["Ga", 0.1667, 0.3333, 0.5076], ["Ga", 0.3333, 0.6667, 0.5076], ["Ga", 0.3333, 0.1667, 0.5076], ["Ga", 0.5, 0.5, 0.5076], ["Ga", 0.6667, 0.8333, 0.5076], ["Ga", 0.5, 0.0, 0.5076], ["Ga", 0.6667, 0.3333, 0.5076], ["Ga", 0.8333, 0.6667, 0.5076], ["Ga", 0.8333, 0.1667, 0.5076], ["N", 0.1667, 0.6667, 0.4934], ["N", 0.3333, 1.0, 0.4934], ["N", 0.1667, 0.1667, 0.4934], ["N", 0.3333, 0.5, 0.4934], ["N", 0.5, 0.8333, 0.4934], ["N", 0.5, 0.3333, 0.4934], ["N", 0.6667, 0.6667, 0.4934], ["N", 0.8333, 1.0, 0.4934], ["N", 0.6667, 0.1667, 0.4934], ["N", 0.8333, 0.5, 0.4934], ["N", 0.0, 0.8333, 0.4934], ["N", 1.0, 0.3333, 0.4934], ["Ga", 0.1667, 0.6667, 0.4499], ["Ga", 0.3333, 1.0, 0.4499], ["Ga", 0.1667, 0.1667, 0.4499], ["Ga", 0.3333, 0.5, 0.4499], ["Ga", 0.5, 0.8333, 0.4499], ["Ga", 0.5, 0.3333, 0.4499], ["Ga", 0.6667, 0.6667, 0.4499], ["Ga", 0.8333, 1.0, 0.4499], ["Ga", 0.6667, 0.1667, 0.4499], ["Ga", 0.8333, 0.5, 0.4499], ["Ga", 0.0, 0.8333, 0.4499], ["Ga", 1.0, 0.3333, 0.4499], ["N", 0.0, 0.5, 0.4357], ["N", 0.1667, 0.8333, 0.4357], ["N", 0.0, 0.0, 0.4357], ["N", 0.1667, 0.3333, 0.4357], ["N", 0.3333, 0.6667, 0.4357], ["N", 0.3333, 0.1667, 0.4357], ["N", 0.5, 0.5, 0.4357], ["N", 0.6667, 0.8333, 0.4357], ["N", 0.5, 0.0, 0.4357], ["N", 0.6667, 0.3333, 0.4357], ["N", 0.8333, 0.6667, 0.4357], ["N", 0.8333, 0.1667, 0.4357], ["Ga", 0.0, 0.5, 0.3923], ["Ga", 0.1667, 0.8333, 0.3923], ["Ga", 0.0, 0.0, 0.3923], ["Ga", 0.1667, 0.3333, 0.3923], ["Ga", 0.3333, 0.6667, 0.3923], ["Ga", 0.3333, 0.1667, 0.3923], ["Ga", 0.5, 0.5, 0.3923], ["Ga", 0.6667, 0.8333, 0.3923], ["Ga", 0.5, 0.0, 0.3923], ["Ga", 0.6667, 0.3333, 0.3923], ["Ga", 0.8333, 0.6667, 0.3923], ["Ga", 0.8333, 0.1667, 0.3923], ["N", 0.1667, 0.6667, 0.3781], ["N", 0.3333, 1.0, 0.3781], ["N", 0.1667, 0.1667, 0.3781], ["N", 0.3333, 0.5, 0.3781], ["N", 0.5, 0.8333, 0.3781], ["N", 0.5, 0.3333, 0.3781], ["N", 0.6667, 0.6667, 0.3781], ["N", 0.8333, 1.0, 0.3781], ["N", 0.6667, 0.1667, 0.3781], ["N", 0.8333, 0.5, 0.3781], ["N", 0.0, 0.8333, 0.3781], ["N", 1.0, 0.3333, 0.3781], ["H", 0.3333, 1.0, 0.3554], ["H", 0.1667, 0.1667, 0.3554], ["H", 0.3333, 0.5, 0.3554], ["H", 0.5, 0.8333, 0.3554], ["H", 0.6667, 0.6667, 0.3554], ["H", 0.6667, 0.1667, 0.3554], ["H", 0.8333, 0.5, 0.3554], ["H", 0.0, 0.8333, 0.3554], ["H", 1.0, 0.3333, 0.3554], ["Ga", 0.0006, 0.4963, 0.0013], ["Ga", 0.1612, 0.8257, 0.0013], ["Ga", 0.9994, 0.9992, 0.9989], ["Ga", 0.1676, 0.3338, 0.998], ["Ga", 0.3353, 0.668, 0.9992], ["Ga", 0.3373, 0.1712, 0.9991], ["Ga", 0.4959, 0.4976, 0.9991], ["Ga", 0.6695, 0.8331, 0.9965], ["Ga", 0.5003, 0.0002, 0.0081], ["Ga", 0.6729, 0.336, 0.9986], ["Ga", 0.8317, 0.6671, 0.0015], ["Ga", 0.8339, 0.163, 0.9993], ["N", 0.1683, 0.6636, 0.015], ["N", 0.3314, 0.9993, 0.0138], ["N", 0.1684, 0.1671, 0.0131], ["N", 0.3319, 0.5004, 0.0141], ["N", 0.5041, 0.8341, 0.0137], ["N", 0.5048, 0.3339, 0.0136], ["N", 0.662, 0.6666, 0.0137], ["N", 0.8323, 0.9968, 0.0136], ["N", 0.669, 0.1671, 0.0145], ["N", 0.8353, 0.5, 0.0147], ["N", 0.9991, 0.8347, 0.0151], ["N", 0.9994, 0.3283, 0.0141], ["Ga", 0.1669, 0.6658, 0.0578], ["Ga", 0.3311, 0.0003, 0.0582], ["Ga", 0.1664, 0.167, 0.0567], ["Ga", 0.3328, 0.4995, 0.0571], ["Ga", 0.501, 0.831, 0.0579], ["Ga", 0.5011, 0.334, 0.057], ["Ga", 0.6654, 0.6667, 0.057], ["Ga", 0.833, 0.999, 0.0569], ["Ga", 0.6694, 0.1692, 0.0582], ["Ga", 0.8337, 0.5002, 0.0577], ["Ga", 0.9993, 0.8339, 0.0578], ["Ga", 0.0007, 0.3326, 0.0573], ["N", 0.0, 0.5, 0.0719], ["N", 0.1667, 0.8333, 0.0719], ["N", 0.0, 0.0, 0.0719], ["N", 0.1667, 0.3333, 0.0719], ["N", 0.3333, 0.6667, 0.0719], ["N", 0.3333, 0.1667, 0.0719], ["N", 0.5, 0.5, 0.0719], ["N", 0.6667, 0.8333, 0.0719], ["N", 0.5, 0.0, 0.0719], ["N", 0.6667, 0.3333, 0.0719], ["N", 0.8333, 0.6667, 0.0719], ["N", 0.8333, 0.1667, 0.0719], ["Ga", 0.0, 0.5, 0.1153], ["Ga", 0.1667, 0.8333, 0.1153], ["Ga", 0.0, 0.0, 0.1153], ["Ga", 0.1667, 0.3333, 0.1153], ["Ga", 0.3333, 0.6667, 0.1153], ["Ga", 0.3333, 0.1667, 0.1153], ["Ga", 0.5, 0.5, 0.1153], ["Ga", 0.6667, 0.8333, 0.1153], ["Ga", 0.5, 0.0, 0.1153], ["Ga", 0.6667, 0.3333, 0.1153], ["Ga", 0.8333, 0.6667, 0.1153], ["Ga", 0.8333, 0.1667, 0.1153], ["N", 0.1667, 0.6667, 0.1295], ["N", 0.3333, 1.0, 0.1295], ["N", 0.1667, 0.1667, 0.1295], ["N", 0.3333, 0.5, 0.1295], ["N", 0.5, 0.8333, 0.1295], ["N", 0.5, 0.3333, 0.1295], ["N", 0.6667, 0.6667, 0.1295], ["N", 0.8333, 1.0, 0.1295], ["N", 0.6667, 0.1667, 0.1295], ["N", 0.8333, 0.5, 0.1295], ["N", 0.0, 0.8333, 0.1295], ["N", 1.0, 0.3333, 0.1295], ["Ga", 0.1667, 0.6667, 0.173], ["Ga", 0.3333, 1.0, 0.173], ["Ga", 0.1667, 0.1667, 0.173], ["Ga", 0.3333, 0.5, 0.173], ["Ga", 0.5, 0.8333, 0.173], ["Ga", 0.5, 0.3333, 0.173], ["Ga", 0.6667, 0.6667, 0.173], ["Ga", 0.8333, 1.0, 0.173], ["Ga", 0.6667, 0.1667, 0.173], ["Ga", 0.8333, 0.5, 0.173], ["Ga", 0.0, 0.8333, 0.173], ["Ga", 1.0, 0.3333, 0.173], ["N", 0.0, 0.5, 0.1872], ["N", 0.1667, 0.8333, 0.1872], ["N", 0.0, 0.0, 0.1872], ["N", 0.1667, 0.3333, 0.1872], ["N", 0.3333, 0.6667, 0.1872], ["N", 0.3333, 0.1667, 0.1872], ["N", 0.5, 0.5, 0.1872], ["N", 0.6667, 0.8333, 0.1872], ["N", 0.5, 0.0, 0.1872], ["N", 0.6667, 0.3333, 0.1872], ["N", 0.8333, 0.6667, 0.1872], ["N", 0.8333, 0.1667, 0.1872], ["Ga", 0.0, 0.5, 0.2306], ["Ga", 0.1667, 0.8333, 0.2306], ["Ga", 0.0, 0.0, 0.2306], ["Ga", 0.1667, 0.3333, 0.2306], ["Ga", 0.3333, 0.6667, 0.2306], ["Ga", 0.3333, 0.1667, 0.2306], ["Ga", 0.5, 0.5, 0.2306], ["Ga", 0.6667, 0.8333, 0.2306], ["Ga", 0.5, 0.0, 0.2306], ["Ga", 0.6667, 0.3333, 0.2306], ["Ga", 0.8333, 0.6667, 0.2306], ["Ga", 0.8333, 0.1667, 0.2306], ["N", 0.1667, 0.6667, 0.2449], ["N", 0.3333, 1.0, 0.2449], ["N", 0.1667, 0.1667, 0.2449], ["N", 0.3333, 0.5, 0.2449], ["N", 0.5, 0.8333, 0.2449], ["N", 0.5, 0.3333, 0.2449], ["N", 0.6667, 0.6667, 0.2449], ["N", 0.8333, 1.0, 0.2449], ["N", 0.6667, 0.1667, 0.2449], ["N", 0.8333, 0.5, 0.2449], ["N", 0.0, 0.8333, 0.2449], ["N", 1.0, 0.3333, 0.2449], ["H", 0.3333, 1.0, 0.2675], ["H", 0.1667, 0.1667, 0.2675], ["H", 0.3333, 0.5, 0.2675], ["H", 0.5, 0.8333, 0.2675], ["H", 0.6667, 0.6667, 0.2675], ["H", 0.6667, 0.1667, 0.2675], ["H", 0.8333, 0.5, 0.2675], ["H", 0.0, 0.8333, 0.2675], ["H", 1.0, 0.3333, 0.2675], ["O", 0.2187, 0.1505, 0.9037], ["Y", 0.295, 0.9097, 0.8751], ["Sc", 0.3015, 0.3221, 0.6819], ["O", 0.0, 0.4826, 0.9604], ["Y", 0.3504, 0.0482, 0.694], ["O", 0.32, 0.8175, 0.7182], ["O", 0.1392, 0.8082, 0.9617], ["O", 0.8302, 0.8268, 0.7191], ["O", 0.1915, 0.5307, 0.7233], ["O", 0.086, 0.349, 0.7827], ["O", 0.344, 0.1719, 0.9579], ["O", 0.5503, 0.8789, 0.7738], ["O", 0.8119, 0.2699, 0.782], ["O", 0.8224, 0.653, 0.6647], ["O", 0.4987, 0.1563, 0.7833], ["O", 0.5084, 0.3838, 0.9065], ["Y", 0.4906, 0.8373, 0.9237], ["O", 0.0994, 0.8163, 0.9007], ["Sc", 0.3191, 0.3288, 0.9297], ["O", 0.7964, 0.7739, 0.8388], ["Y", 0.322, 0.0911, 0.8118], ["O", 0.1533, 0.33, 0.6628], ["O", 0.4513, 0.4592, 0.8409], ["Y", 0.1653, 0.9838, 0.9355], ["Sc", 0.8352, 0.4905, 0.69], ["Y", 0.92, 0.7225, 0.8679], ["O", 0.2682, 0.434, 0.8983], ["Sc", 0.1581, 0.7974, 0.747], ["Sc", 0.5382, 0.3646, 0.8633], ["O", 0.1061, 0.9062, 0.8396], ["O", 0.666, 0.4823, 0.7827], ["Sc", 0.3972, 0.5925, 0.8696], ["O", 0.8295, 0.0475, 0.8432], ["O", 0.2438, 0.5453, 0.8379], ["Y", 0.6491, 0.6133, 0.9302], ["O", 0.8361, 0.3395, 0.7151], ["Sc", 0.164, 0.1193, 0.7457], ["O", 0.6723, 0.8409, 0.9546], ["Y", 0.008, 0.3391, 0.739], ["O", 0.9876, 0.9955, 0.6633], ["Sc", 0.7151, 0.8722, 0.7522], ["O", 0.6945, 0.3165, 0.9586], ["O", 0.351, 0.694, 0.9589], ["Y", 0.0577, 0.1273, 0.8745], ["Sc", 0.1328, 0.7659, 0.8107], ["O", 0.016, 0.6174, 0.841], ["Y", 0.6305, 0.0978, 0.7607], ["O", 0.6792, 0.4999, 0.7187], ["Sc", 0.692, 0.186, 0.6894], ["O", 0.0045, 0.5275, 0.664], ["O", 0.1833, 0.8407, 0.6655], ["Y", 0.2696, 0.3932, 0.8069], ["O", 0.7055, 0.0194, 0.7182], ["O", 0.3181, 0.7129, 0.8915], ["O", 0.3307, 0.2394, 0.72], ["O", 0.714, 0.2623, 0.8998], ["Sc", 0.6334, 0.611, 0.8157], ["O", 0.6729, 0.8341, 0.6649], ["O", 0.6752, 0.9832, 0.8967], ["O", 0.4758, 0.4796, 0.9589], ["Y", 0.9711, 0.643, 0.9342], ["Sc", 0.709, 0.8596, 0.8671], ["O", 0.5426, 0.7438, 0.8382], ["Sc", 0.0716, 0.496, 0.8619], ["O", 0.0357, 0.1658, 0.7216], ["O", 0.5407, 0.1566, 0.7221], ["O", 0.4746, 0.4843, 0.6639], ["O", 0.692, 0.336, 0.6638], ["Sc", 0.8587, 0.3135, 0.9329], ["O", 0.1334, 0.9298, 0.7803], ["Y", 0.6404, 0.643, 0.6906], ["O", 0.253, 0.7336, 0.7773], ["Sc", 0.8778, 0.0421, 0.6915], ["O", 0.8951, 0.9229, 0.8939], ["O", 0.8256, 0.1493, 0.9584], ["O", 0.9946, 0.0, 0.9577], ["O", 0.3213, 0.1729, 0.6614], ["Y", 0.5299, 0.2126, 0.9261], ["Sc", 0.8443, 0.007, 0.9318], ["Y", 0.8327, 0.4508, 0.8094], ["O", 0.0011, 0.6664, 0.7174], ["O", 0.8228, 0.1476, 0.6641], ["Sc", 0.1741, 0.6466, 0.6886], ["O", 0.8184, 0.6585, 0.9617], ["Sc", 0.3575, 0.6664, 0.7482], ["O", 0.7574, 0.7604, 0.7814], ["Y", 0.5116, 0.3158, 0.7515], ["O", 0.0997, 0.1717, 0.8261], ["O", 0.5676, 0.7033, 0.8972], ["Y", 0.945, 0.9351, 0.8085], ["Y", 0.5105, 0.8505, 0.6899], ["O", 0.18, 0.3487, 0.9573], ["O", 0.7137, 0.4999, 0.8413], ["O", 0.0118, 0.4915, 0.9043], ["Y", 0.0015, 0.8351, 0.6874], ["O", 0.4076, 0.9887, 0.9175], ["O", 0.3337, 0.8756, 0.8278], ["Y", 0.8194, 0.6441, 0.7522], ["O", 0.3067, 0.2421, 0.779], ["O", 0.5104, 0.0249, 0.6653], ["Sc", 0.9258, 0.2036, 0.8071], ["O", 0.4261, 0.1582, 0.8553], ["Y", 0.1947, 0.5268, 0.9315], ["Sc", 0.4191, 0.7626, 0.8084], ["O", 0.8029, 0.5997, 0.9038], ["O", 0.5335, 0.7136, 0.7234], ["O", 0.1605, 0.9591, 0.7222], ["O", 0.937, 0.2013, 0.9023], ["O", 0.8727, 0.0413, 0.777], ["O", 0.9087, 0.3287, 0.8419], ["Sc", 0.7849, 0.1669, 0.8737], ["O", 0.4119, 0.5917, 0.7839], ["O", 0.973, 0.6385, 0.7814], ["O", 0.3387, 0.6841, 0.6639]]}, "definitions": "The barrier for holes is the channel's valence edge less the insulator's, and that for electrons is the insulator's conduction edge less the channel's. By our own rule, the glass's valence edge passes over one filled level for every 20 anions, which in oxides usually puts it 0.2 to 0.7 eV under the highest, and with nitrogen can put it further. Its conduction edge passes over up to as many empty levels that are spread over fewer than ten atoms.", "run_times": ["r²SCAN and HSE06 on the channel's crystal (4 atoms): 11 s on 16 vCPUs (Intel Xeon).", "melt, quench and vibrations of the glass with PET-MAD, 6 runs (100 atoms): 1,968 to 2,043 s each on 4 vCPUs (AMD EPYC).", "r²SCAN relaxation of the glass in the DFT code, 6 runs (100 atoms): 74 to 296 s each on 16 vCPUs (AMD EPYC).", "levels of the glass in the DFT code, once with HSE06 and twice with dielectric-dependent PBE0, 6 runs (100 atoms): 212 to 437 s each on 16 vCPUs (AMD EPYC, Intel Xeon).", "melt and quench of the insulator on the channel with PET-MAD, 10 runs (282 atoms): 798 to 1,576 s each on 16 vCPUs (AMD EPYC, Intel Xeon).", "r²SCAN relaxation of the stack in the DFT code, 10 runs (372 atoms): 363 to 992 s each on 16 vCPUs (AMD EPYC, Intel Xeon)."]}